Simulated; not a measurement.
{"formula": "BaSrCa2Rh", "space_group": "P4/mmm", "property": "Bader charges", "method": {"name": "r²SCAN, with Bader's analysis of the density", "program": "our DFT code", "known_error": "In our tests on over 100 crystals, our DFT code's and VASP's mean charges of an element differed by 0.01 e in the median, and by about 0.3 e at most, in perchlorates, where our DFT code's match a calculation with all the electrons."}, "notes": ["A Bader charge is not an oxidation state: in a salt it's usually smaller, and in an alloy it also counts how the atoms share the space.", "Our own script averages the atoms' charges, and gives any maximum of the density on a bond between two like atoms of a non-metal or metalloid to those atoms.", "Electrons between the atoms, as in an electride, count as an atom's unless the density has a maximum there.", "The remaining notes are on the crystal's structure and ground state.", "r²SCAN can give a metal moments that are too large, or that the real one lacks, and can choose the wrong order."], "caution": "The crystal's structure or ground state is in some doubt; see the notes after the results.", "structure": {"cell": {"a": 5.737, "c": 5.958}, "sites": [["Ba", "1a", 0, 0, 0], ["Sr", "1c", 0.5, 0.5, 0], ["Ca", "2e", 0, 0.5, 0.5], ["Rh", "1d", 0.5, 0.5, 0.5]], "relaxed_in": "r²SCAN", "starting_structure": "a calculated one from the Alexandria database"}, "values": {"mean_charges_e": {"Ba": 0.57, "Sr": 1.0, "Ca": 1.02, "Rh": -3.47}, "mean_basin_volumes_Å3": {"Ba": 47.1, "Sr": 27.9, "Ca": 23.4, "Rh": 71.0}, "electrons_outside_the_atoms_per_formula_unit": 0.15}, "ground_state": {"method": "r²SCAN", "program": "our DFT code", "energy_above_hull_meV_per_atom": 51, "magnetic_order": "ferromagnetic", "kind_of_order_is_decided_in_this_method": false}, "notes_on_the_results": {"notes": ["The density has maxima away from the nuclei, whose 0.15 electrons per formula unit belong to no atom.", "The remaining notes are on the crystal's structure and ground state.", "The magnetic order is undecided, since the lowest states are too close to rank with confidence."]}, "run_times": {"this_property": ["Our DFT code, r²SCAN single point with Bader charges, 2 runs (5 atoms, 640 k-points, spin-polarised): 73 to 94 s each on 4 vCPUs (AMD EPYC)."]}}